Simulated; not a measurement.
{"molecule": "PtI4", "what": "The cross section and rate for the ionisation of platinum tetraiodide by electrons, with its polarisability, in the gas", "formula": "I4Pt", "about": "Each species is calculated as one molecule in vacuum, in its lowest form found. Molecules are chosen to fill series, and some have never been made.", "series": ["The ions of MI4, in the gas", "The ions of PtX4, in the gas", "The ions of PtIₙ, in the gas"], "method": {"structure": "The lowest form found of the neutral, a triplet, from starts that the learned potential OrbMol-v2 proposed. It was relaxed in ωB97X-D3(BJ), in PySCF.", "cross_section": "The binary-encounter-Bethe (BEB) model of Kim and Rudd (Phys. Rev. A 50, 3954), a formula with no fitted constant, on the binding and kinetic energies of Hartree–Fock orbitals from PySCF 2.15.1. Those are in def2-TZVP. The level with the largest share (90%) of the orbital that ωB97X-D3(BJ)'s ion lacks is moved to ωB97M-V's vertical ionisation energy, as is any that lies above that, and the others keep Hartree–Fock's energies, which are often too deep. The rates depend strongly on those levels, so they're rougher than the peak. It's the total over all the ions that a collision gives, but leaves out excitation followed by autoionisation. Orbitals of like energies are listed together. Atoms beyond Ne have that basis uncontracted, and SBKJC core potentials, after Huo and Kim (Chem. Phys. Lett. 319, 576). Ionisation from those cores is left out.", "on_G₀W₀'s_levels": "The same sum, on ωB97X-D3(BJ)'s orbitals in that basis, with their binding energies from PySCF's G₀W₀ (density-fitted, by analytic continuation), and with no level moved. Each estimates a band of the photoelectron spectrum, without spin–orbit coupling, though beyond about 20 eV a real band often breaks up into satellites. Levels that DFT puts deeper than 40 eV only keep DFT's energies, and are marked so. A level's make-up is Löwdin's, in the free atoms' orbitals. Each spin has levels of its own, which only roughly stand for the ion's multiplets.", "dipole_and_polarisability": "ωB97M-V without its VV10 term, in PySCF, with all electrons in x2c-TZVPPall and diffuse functions. The polarisability is the electronic part alone, from the dipole in small static fields."}, "checks_against_measurements": ["On 1 measured peak cross section of a transition metal's compound, BEB on Hartree–Fock's levels is off by 0.30 Å² (2.0%), but that is too few to judge. BEB on G₀W₀'s levels is off by 9.7%.", "The rates, and the cross sections away from the peak, aren't checked.", "On 23 measured first photoelectron bands of transition metals' compounds (mostly closed shells), G₀W₀ is off by a mean of 0.25 eV (2.6%) and at most 0.7 eV, which passes the limit of 5% that was set beforehand. Their deeper levels aren't checked.", "On 16 measured polarisabilities (of hydrides, halides, three metallocenes and OsO4), ωB97M-V is off by a mean of 0.31 Å³ (3.6%), which passes the limit of 6% that was set beforehand, as do its trends. It had no case like this one, so this counts as unchecked."], "doubts": ["Some of these results are doubtful; see the notes after them."], "vertical_ionisation_energy_eV": {"ωB97M-V": 8.53, "PBE0-D3(BJ)": 8.33, "r²SCAN-D4": 8.19, "B2GP-PLYP-D3(BJ)": 8.5, "CCSD(T)": 8.5}, "Hartree–Fock_orbitals_[binding_eV,kinetic_eV,electrons]": [[9.5, 15.0, 1], [9.6, 17.0, 1, "moved to the ionisation energy"], [9.9, 14.7, 3], [9.9, 17.3, 2], [10.5, 18.0, 1], [10.5, 24.0, 1], [10.6, 19.9, 2], [10.8, 12.7, 1], [11.0, 22.5, 1], [11.8, 12.9, 3], [12.1, 14.1, 2], [12.9, 24.2, 1], [12.9, 37.0, 2], [14.1, 25.1, 1], [14.7, 38.2, 1], [15.5, 38.0, 1], [15.7, 51.2, 1], [16.4, 51.5, 2], [16.9, 57.1, 3], [24.2, 11.6, 2], [24.2, 13.4, 1], [24.9, 12.1, 3], [25.2, 10.3, 1], [25.8, 10.4, 1], [73.3, 64.2, 3], [75.4, 64.1, 3], [124.5, 49.1, 2]], "BEB_cross_section_Å²": {"10 eV": 0.298, "12 eV": 2.42, "15 eV": 6.84, "20 eV": 13.0, "30 eV": 20.1, "50 eV": 24.4, "70 eV": 24.4, "100 eV": 22.6, "200 eV": 16.9, "500 eV": 9.47, "1000 eV": 5.64}, "its_peak": {"eV": 58, "Å²": 24.7}, "BEB_rate_coefficient_for_Maxwellian_electrons_m³_per_s": {"kT = 2 eV": {"value": 1.2e-15, "with_the_methods'_highest_and_lowest_ionisation_energies": [1.2e-15, 1.3e-15]}, "kT = 3 eV": {"value": 8.6e-15, "with_the_methods'_highest_and_lowest_ionisation_energies": [8.6e-15, 8.9e-15]}, "kT = 5 eV": {"value": 4.9e-14, "with_the_methods'_highest_and_lowest_ionisation_energies": [4.9e-14, 4.9e-14]}, "kT = 10 eV": {"value": 2.1e-13, "with_the_methods'_highest_and_lowest_ionisation_energies": [2.1e-13, 2.2e-13]}}, "on_G₀W₀'s_levels": {"G₀W₀_levels_[binding_eV,kinetic_eV,electrons,make-up]": [[8.9, 15.2, 1, "100% I 5p"], [9.0, 20.1, 1, "92% I 5p"], [9.1, 23.3, 2, "88% I 5p"], [9.3, 15.0, 3, "99% I 5p"], [9.3, 29.0, 1, "79% I 5p, 21% Pt 5d"], [9.5, 20.3, 2, "91% I 5p"], [9.6, 19.0, 1, "94% I 5p"], [9.6, 28.4, 1, "80% I 5p, 20% Pt 5d"], [10.2, 12.6, 1, "97% I 5p"], [10.9, 13.2, 3, "97% I 5p"], [11.2, 14.1, 2, "96% I 5p"], [11.4, 37.3, 1, "46% Pt 5d, 33% I 5p"], [11.9, 40.5, 3, "60% Pt 5d, 33% I 5p"], [13.1, 49.5, 3, "79% Pt 5d"], [13.2, 33.8, 1, "43% I 5p, 42% Pt 5d"], [13.2, 39.9, 1, "58% Pt 5d, 35% I 5p"], [13.5, 47.2, 1, "79% Pt 5d, 20% I 5p"], [13.6, 29.4, 1, "50% I 5p, 33% Pt 5d"], [13.6, 39.4, 1, "57% Pt 5d, 36% I 5p"], [21.1, 11.6, 4, "96% I 5s"], [21.1, 13.3, 2, "90% I 5s"], [21.8, 10.4, 2, "78% I 5s"], [66.0, 64.6, 6, "99% Pt 5p", "DFT's"], [111.9, 50.3, 2, "99% Pt 5s", "DFT's"]], "BEB_cross_section_Å²": {"10 eV": 0.922, "12 eV": 4.04, "15 eV": 9.53, "20 eV": 16.6, "30 eV": 24.6, "50 eV": 29.0, "70 eV": 28.6, "100 eV": 26.4, "200 eV": 19.4, "500 eV": 10.8, "1000 eV": 6.42}, "its_peak": {"eV": 56, "Å²": 29.1}, "BEB_rate_coefficient_for_Maxwellian_electrons_m³_per_s": {"kT = 2 eV": 1.9e-15, "kT = 3 eV": 1.2e-14, "kT = 5 eV": 6.5e-14, "kT = 10 eV": 2.7e-13}, "agreement": "Its first level, at 8.88 eV, is within 1% of ωB97M-V's vertical ionisation energy without its spin–orbit shift. Its peak is 18% above that on Hartree–Fock's levels, and its rate at kT = 3 eV is 43% above theirs."}, "in_ωB97M-V": {"dipole_moment_D": 0.01, "mean_polarisability_Å³": 34.6}, "atoms_in_ωB97X-D3(BJ)_Å": "Pt 0.000 0.000 0.000; I -0.692 -0.395 -2.390; I -0.672 1.013 2.207; I 1.724 1.756 -0.545; I -0.370 -2.383 0.730", "notes_on_the_results": {"doubts": ["The spin–orbit shift, which is only rough for a transition metal's ions, is 0.38 eV for the vertical ionisation energy.", "In PBE0-D3(BJ) and r²SCAN-D4, PtI4⁺ at the neutral's structure slid away from the electronic state that it started in."]}, "run_times": ["ωB97X-D3(BJ) relaxations of a neutral species, with its vibrations, and its single points in four functionals and with spin–orbit coupling, and its ions at that structure, its Hartree–Fock orbitals and its dipole in small fields, in PySCF (5 atoms): 2,475 s on 16 vCPUs (AMD EPYC).", "ωB97X-D3(BJ) single points of a neutral and its cation, with the neutral's Hartree–Fock orbitals and G0W0 levels, in PySCF (5 atoms): 352 s on 16 vCPUs (AMD EPYC)."]}